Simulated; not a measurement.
{"formula": "La6Au2N", "space_group": "P2_1/c", "property": "relaxed structure and formation energy", "method": {"name": "r²SCAN", "program": "our DFT code", "known_error": "On alloys and other crystals with few anions or none in our tests, it missed measured formation enthalpies by 0.05 eV per atom and volumes by 1.5% on average. Its competing phases and elements may have used any of our builds. Put on one zero, their energies agreed within 0.13 meV per atom in nine of ten, but about one magnetic run in fifty ended in another state."}, "notes": ["A learned potential took the relaxation's first steps, and DFT finished it. No distortion of lower symmetry was looked for, except any that an order of spins or orbitals brings, so the crystal may be unstable against one.", "The values with spin–orbit coupling rest on a further run, with no atom moved and the spins started along c. All the others leave it out. In our tests on six compounds, our DFT code and VASP differed by 0.01 eV per atom on average in the coupling's effect on the formation energy.", "The hull is built from a list of measured and predicted phases of these elements, in the same method. Most of those were relaxed by a learned potential and then loosely by DFT, which in a few left the potential's cell as it was.", "In our tests the cohesive energies of 22 transition metals missed by 0.4 eV per atom on average, and a compound carries its elements' errors in proportion.", "The states at the Fermi level are averaged over about 0.1 eV.", "A label such as La1 counts that element's sites, in the structure's order.", "The formation energy is relative to double hcp La, fcc Au and N₂ molecules.", "Our list of phases has no other structure of this formula, so none was compared."], "caution": "Some of these results are doubtful; see the notes after them.", "values": {"formation_energy_eV_per_atom": -0.763, "energy_above_hull_meV_per_atom": 20, "cohesive_energy_eV_per_atom": 4.68, "band_gap_eV": 0.0, "states_at_fermi_level_per_eV_per_atom": 0.85, "unenhanced_sommerfeld_coefficient_mJ_per_K2_per_mol_of_atoms": 2.01, "density_g_per_cm3": 7.7, "volume_Å3_per_atom": 29.75, "magnetic_order": "ferromagnetic", "kind_of_order_is_decided_in_this_method": false, "net_moment_μB_per_formula_unit": 0.65, "formation_energy_with_spin_orbit_eV_per_atom": -0.781, "band_gap_with_spin_orbit_eV": 0.0, "states_at_fermi_level_with_spin_orbit_per_eV_per_atom": 0.87, "dimensions_of_bonding": 3, "is_polar": false, "nearest_neighbours_Å": {"La–N": 2.56, "La–Au": 3.07}, "neighbours": {"La1": "1 N at 2.62 Å, 2 Au at 3.10 and 3.12 Å and 10 La at 3.63 to 4.13 Å [1 more Au at 3.99 Å]", "La2": "1 N at 2.57 Å, 3 Au (1 at 3.09, 1 at 3.15 and 1 at 3.62 Å) and 10 La at 3.61 to 4.07 Å", "La3": "1 N at 2.56 Å, 3 Au (1 at 3.07, 1 at 3.12 and 1 at 3.72 Å) and 10 La at 3.61 to 4.06 Å", "Au": "8 La (6 at 3.07 to 3.15 and 2 at 3.62 to 3.72 Å)", "N": "6 La (2 at 2.56, 2 at 2.57 and 2 at 2.62 Å) [NLa₆ octahedron]"}, "lowest_mixture_of_other_formulas": [{"formula": "La3AuN", "space_group": "Pnma", "share_of_atoms": 0.556, "formation_energy_eV_per_atom": -1.03, "structure_is_from": "OQMD"}, {"formula": "La2Au", "space_group": "Pnma", "share_of_atoms": 0.333, "formation_energy_eV_per_atom": -0.632, "structure_is_from": "the Materials Project"}, {"formula": "La", "share_of_atoms": 0.111}], "energy_above_that_mixture_meV_per_atom": 20}, "structure": {"cell": {"a": 6.861, "b": 7.472, "c": 12.498, "beta": 123.3}, "sites": [["La", "4e", 0.1129, 0.0251, 0.2366], ["La", "4e", 0.2301, 0.706, 0.0563], ["La", "4e", 0.3635, 0.1781, 0.0554], ["Au", "4e", 0.3025, 0.0956, 0.7445], ["N", "2a", 0, 0, 0]], "relaxed_in": "r²SCAN", "before_relaxation": {"source": "a calculated one from the Alexandria database", "space_group": "P2_1/c", "cell": {"a": 6.797, "b": 7.533, "c": 12.477, "beta": 122.93}, "sites": [["La", "4e", 0.1114, 0.0267, 0.235], ["La", "4e", 0.2223, 0.7062, 0.0541], ["La", "4e", 0.3665, 0.1741, 0.0529], ["Au", "4e", 0.3075, 0.0987, 0.7435], ["N", "2a", 0, 0, 0]]}}, "notes_on_the_results": {"notes": ["The magnetic order is undecided, since a rougher run with opposed spins, which are slight within the atomic spheres, ended near or below parallel spins and wasn't followed up. DFT often gives a metal weak moments that the real one lacks, so this one's may not be real."]}, "run_times": {"relaxation_and_ground_state": ["The learned potential PET-MAD, first guess at the structure, which DFT may not use (18 atoms): 11 s on 4 vCPUs (Intel Xeon).", "Our DFT code, r²SCAN single point, 6 runs (18 atoms, spin-polarised): from 42 s (24 k-points) to 2.7 min (75 k-points, light settings) on 16 vCPUs (AMD EPYC), summing to 8.8 min.", "Our DFT code, r²SCAN single point, 4 runs (18 atoms, 75 k-points, light settings): from 18 s to 8.6 min (spin-polarised) on 4 vCPUs, summing to 15 min.", "Our DFT code, r²SCAN single point, 2 runs (18 atoms, 75 k-points, spin-polarised, light settings): 5 to 7 s each on one H100 GPU.", "Our DFT code, r²SCAN relaxation (18 atoms, 72 k-points, spin-polarised, 9 steps): 12 s on one H100 GPU.", "Our DFT code, r²SCAN single point with band energies (18 atoms, 180 k-points, bands at 165 k-points, spin-polarised): 2.8 min on 16 vCPUs (AMD EPYC).", "Our DFT code, r²SCAN single point with density of states (18 atoms, 36 k-points, 288-point k-mesh for the density of states, spin-polarised): 56 s on 16 vCPUs (AMD EPYC).", "Our DFT code, r²SCAN+SOC single point with density of states (18 atoms, 36 k-points, 288-point k-mesh for the density of states): 14 min on 16 vCPUs (AMD EPYC).", "Together these used 8.2 vCPU-hours and 24 s of an H100."]}}